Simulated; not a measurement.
{"formula": "TlFeMo2O8", "space_group": "Pnma", "property": "Bader charges", "method": {"name": "r²SCAN+U (U = 2.5 eV on Fe and 2.7 eV on Mo), with Bader's analysis of the density", "program": "our DFT code", "known_error": "In our tests on over 100 crystals, our DFT code's and VASP's mean charges of an element differed by 0.01 e in the median, and by about 0.3 e at most, in perchlorates, where our DFT code's match a calculation with all the electrons."}, "notes": ["Sites are numbered by element in the order of the structure's list, and are given only where an element's atoms differ by 0.05 e or more.", "A Bader charge is not an oxidation state: in a salt it's usually smaller, and in an alloy it also counts how the atoms share the space.", "Our own script averages the atoms' charges, and gives any maximum of the density on a bond between two like atoms of a non-metal or metalloid to those atoms.", "The values leave out spin–orbit coupling.", "The remaining notes are on the crystal's structure and ground state.", "In our tests on oxides, the gap in r²SCAN with a U missed measured ones by 0.5 eV on average, and was about as often too wide as too narrow.", "r²SCAN+U can choose the wrong magnetic order, or give one to a crystal that really has none."], "structure": {"cell": {"a": 14.893, "b": 5.7, "c": 8.906}, "sites": [["Tl", "4c", 0.1189, 0.25, 0.0706], ["Fe", "4c", 0.3788, 0.25, 0.1827], ["Mo", "4c", 0.2203, 0.25, 0.4937], ["Mo", "4c", 0.471, 0.25, 0.7949], ["O", "4c", 0.1319, 0.25, 0.3691], ["O", "4c", 0.3198, 0.25, 0.3827], ["O", "4c", 0.3755, 0.25, 0.6838], ["O", "4c", 0.442, 0.25, 0.9868], ["O", "8d", 0.0363, 0.5011, 0.7551], ["O", "8d", 0.2094, 0.5103, 0.6045]], "relaxed_in": "r²SCAN+U (U = 2.5 eV on Fe and 2.7 eV on Mo)", "starting_structure": "a calculated one from the Materials Project"}, "values": {"mean_charges_e": {"Tl": 0.85, "Fe": 2.05, "Mo": 2.77, "O": -1.06}, "charges_of_unlike_sites_e": {"O1": -0.96, "O2": -1.08, "O3": -0.99, "O4": -1.06, "O5": -1.1, "O6": -1.09}, "mean_basin_volumes_Å3": {"Tl": 29.9, "Fe": 7.5, "Mo": 10.8, "O": 16.0}}, "ground_state": {"method": "r²SCAN+U", "program": "our DFT code", "energy_above_hull_meV_per_atom": 0, "magnetic_order": "antiferromagnetic"}, "run_times": {"this_property": ["Our DFT code, r²SCAN+U single point with Bader charges (48 atoms, 60 k-points, spin-polarised): 3.6 min on 16 vCPUs (AMD EPYC)."]}}